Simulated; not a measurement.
{"formula": "Nb3Si", "space_group": "Pm-3n", "property": "vacancy", "of": {"defect": "Si vacancy", "ends_as": "Nb on Si's site beside a vacancy of Nb", "charge": 0}, "method": {"name": "r²SCAN supercell, relaxed in a fixed cell", "program": "dft", "known_error": "In 25 pure metals the vacancy's energy was 0.3 eV from the measured one on average and up to 1.1 eV off; no alloy or metallic compound was checked, and of magnetic compounds only two oxides, whose O vacancies were 0.3 and 0.9 eV too high."}, "notes": ["It is in a supercell of 64 atoms that repeats every 10.2 Å.", "In the compound the chemical potential of Si is at most its element's, and wherever it is lower, the vacancy costs less by as much.", "The remaining notes are on the crystal's structure and ground state.", "A real form can lie above another if it is made at high pressure or temperature. DFT can also misrank two forms, as r²SCAN puts rutile above anatase, and hcp Co above bcc."], "caution": "The crystal's structure or ground state is in some doubt; see the notes after the results.", "values": {"formation_energy_with_its_atom_put_in_its_element_eV": 3.46, "the_same_with_no_atom_moved_eV": 4.85, "element_as": "Si (space group Fd-3m)", "change_of_net_moment_muB": 0.0}, "structure": {"cell": {"a": 5.098}, "sites": [["Nb", "6c", 0.25, 0, 0.5], ["Si", "2a", 0, 0, 0]], "relaxed_in": "r²SCAN", "starting_structure": "a calculated one from the Materials Project"}, "ground_state": {"method": "r²SCAN", "program": "dft", "energy_above_hull_meV_per_atom": 84, "magnetic_order": "none"}, "notes_on_the_results": {"notes": ["Relaxing moves the nearest atoms: 12 Nb by between 2.75 Å inwards and 0.08 Å outwards. One Nb atom moves into the empty site and leaves its own, so the defect is an antisite beside a vacancy of Nb. The distances that shorten by 0.4 Å or more, to under 3.6 Å, are 1 Nb–Nb from 5.10 to 2.88 Å, 4 Nb–Nb from 4.77 to 2.91 Å and 1 Nb–Nb from 5.70 to 2.97 Å.", "A learned potential (PET-OMat) gave DFT its first guess. It also pushed the atoms around this vacancy to look for other minima, and the lowest that it reached in that way led DFT to the form that counts. Such a search can miss a still lower one. Also relaxed: the same site from its first guess, 1.21 eV higher (its largest move is Nb's 0.05 Å). That comparison is only on the relaxation's coarser k-points.", "The remaining notes are on the crystal's structure and ground state.", "Another structure of this formula, a measured one (COD 2106741) in space group P4_2/n, lies 74 meV per atom below the crystal."]}, "run_times": {"this_property": ["The learned potential PET-OMat, relaxations of a supercell with a vacancy (63 atoms, 1 defect position): 40 s on 16 vCPUs (AMD EPYC).", "r²SCAN relaxation in a fixed cell, 3 runs (3×3×3 k-mesh): from 21 s (63 atoms, 6 steps) to 65 s (64 atoms, 5 steps) on 16 vCPUs (AMD EPYC), summing to 2.5 min.", "r²SCAN single point, 6 runs (63 atoms): from 11 s (3×3×3 k-mesh) to 2.7 min (128 k-points) on 16 vCPUs (AMD EPYC), summing to 7.6 min.", "r²SCAN single point, 2 runs (8 atoms): 6 s (6×6×6 k-mesh) and 10 s (1,024 k-points) on 4 vCPUs (AMD EPYC).", "Together these used 2.9 vCPU-hours.", "Its runs, timed or not, include those on the perfect crystal, but not any shared ones behind its element's energy."]}}